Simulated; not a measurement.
{"formula": "Ti2Rh2SbAs", "space_group": "Pm", "property": "point defect", "of": {"defect": "C on As's site", "site": ["As", "1a", 0.2455, 0, 0.2447]}, "method": {"name": "r²SCAN supercell at one k-point, searched from several starting structures in PBEsol, corrected for its size, and set against HSE06's band edges", "program": "VASP 6.6.1, with our DFT code for the band edges and the permittivity, and pydefect 0.10.1 for the correction", "known_error": "Twenty-four acceptors' levels were 0.26 eV from measured ones on average, and mostly too deep; formation energies were 0.5 eV off for Schottky and Frenkel pairs, nearly all in halides, and a like calculation of neutral oxygen vacancies was 0.8 eV off."}, "notes": ["Only the nearest neighbours are listed, so longer bonds may be left out."], "caution": "The crystal's structure or ground state is in some doubt; see the notes after the results.", "values": {"host_band_gap_eV": 1.5, "stable_charges": [1, -1], "further_charges_may_be_stable": true, "transition_levels": [{"charges": "+1/-1", "above_valence_band_eV": 0.21, "below_conduction_band_eV": 1.28}], "formation_energy_with_fermi_level_at_valence_band_top_eV": {"+1": 4.57, "0": 4.79, "-1": 5.0}, "formation_energy_with_fermi_level_in_mid_gap_eV": 4.25, "growth_for_these_energies": {"favours_the_defect": "most", "chemical_potentials_from_elements_at_0_K_eV": {"C": -0.18, "As": -0.83}, "in_equilibrium_with": ["the phases into which the crystal would decompose, in its place", "solid TiRhAs from OQMD", "solid TiRhSb (structure by analogy)", "solid TiC from the Materials Project", "solid RhSb from the Materials Project", "solid Ti₂Rh₅Sb from Alexandria"]}, "capture_of_a_carrier": {"charge_before": 0, "captures": "electron", "zero_phonon_line_eV": 1.28, "relaxation_energy_eV": 0.38, "mean_phonon_energy_meV": 22, "huang_rhys_factor": 17.7, "classical_barrier_to_nonradiative_capture_eV": 0.53, "emission_peak_if_radiative_eV": 0.9, "emission_width_at_300_K_eV": 0.34}}, "structure": {"cell": {"a": 10.365, "b": 4.228, "c": 10.377, "beta": 109.5}, "sites": [["Ti", "1a", 0, 0, 0], ["Ti", "1a", 0.242, 0, 0.7521], ["Ti", "1a", 0.4932, 0, 0.4865], ["Ti", "1a", 0.7484, 0, 0.2462], ["Ti", "1b", 0.1203, 0.5, 0.363], ["Ti", "1b", 0.3678, 0.5, 0.1224], ["Ti", "1b", 0.6268, 0.5, 0.8768], ["Ti", "1b", 0.8684, 0.5, 0.6208], ["Rh", "1a", 0.2417, 0, 0.9986], ["Rh", "1a", 0.4967, 0, 0.7472], ["Rh", "1a", 0.7386, 0, 0.4892], ["Rh", "1a", 0.9984, 0, 0.2416], ["Rh", "1b", 0.1186, 0.5, 0.6287], ["Rh", "1b", 0.3684, 0.5, 0.3623], ["Rh", "1b", 0.6286, 0.5, 0.1279], ["Rh", "1b", 0.8779, 0.5, 0.8781], ["Sb", "1a", 0.4963, 0, 0.9988], ["Sb", "1a", 0.7474, 0, 0.7461], ["Sb", "1a", 0.9955, 0, 0.4949], ["Sb", "1b", 0.3691, 0.5, 0.6189], ["As", "1a", 0.2455, 0, 0.2447], ["As", "1b", 0.1212, 0.5, 0.8745], ["As", "1b", 0.6196, 0.5, 0.3692], ["As", "1b", 0.8733, 0.5, 0.1222]], "relaxed_in": "r²SCAN", "starting_structure": "a calculated one from the Open Quantum Materials Database"}, "ground_state": {"method": "r²SCAN", "program": "our DFT code", "energy_above_hull_meV_per_atom": 18, "magnetic_order": "none"}, "notes_on_the_results": {"notes": ["Charges from +1 to −1 were calculated, in a supercell of 72 atoms whose images lie 10.4 Å apart. There, at one mean-value k-point, away from Γ, VASP relaxed eleven defect structures with PBEsol, and then, with r²SCAN, the best at each charge that the defect held. A relaxation stops, often at its first step in the second functional, once it is predicted to gain under 4 meV more in the first or 8 meV in the second, and that gain is counted. One that runs out of steps may have up to 50 meV left. The size correction (after Kumagai and Oba) uses a static permittivity of 25 to 26 by axis. Of three sites it is on the one that is lowest at a charge of −1, by 0.16 and 0.18 eV in PBEsol. Its other charges were started only there, and on another site its levels may differ. Of the four sites that As has, only three were calculated.", "Aligned by the mean electrostatic potential, HSE06's valence-band top lies 0.22 eV below r²SCAN's, and its conduction-band bottom 0.33 eV above r²SCAN's, whose gap is 0.95 eV with the supercell's settings. These values leave out spin–orbit coupling, which narrows the ground state's gap by 0.04 eV. Unless it is said below, a deep level stays put while those edges move, so its depth changes by that edge's shift.", "The level (+1/−1) takes more than one electron at once, but there the charge 0 lies 0.00 eV higher, so near that a negative U isn't shown.", "At a charge of −1, it has 4 Rh at 2.42 to 2.50 Å and 6 Ti at 2.83 to 2.87 Å, where As had 4 Rh at 2.55 Å and 6 Ti at 2.93 to 2.96 Å. At a charge of +1, it has 3 Rh at 2.17 to 2.25 Å and 3 Ti at 2.50 to 2.60 Å, where As had 4 Rh at 2.55 Å and 6 Ti at 2.93 to 2.96 Å (of which 3 Ti are now 3.40 to 3.50 Å away and 1 Rh is now 3.35 Å away), and lies 0.7 Å off the site.", "These energies put the crystal 18 meV per atom above its competing phases of other formulas, which is within the functional's error, so it is taken as level with them, which narrows the chemical potentials' range or fixes them.", "At a charge of 0 the defect can capture an electron from the conduction-band bottom, which frees 1.28 eV. The atoms then move, by 3.4 amu^½ Å in mass-weighted distance, and give 0.38 eV to phonons, so the emission peaks at 0.90 eV. Of that relaxation, 0.03 eV is the correction for the cell's size, mostly for the ions' polarisation beyond it. The motion and its forces are only those within the cell. By the forces that set off that motion, the phonons' mean energy is 22 meV, and so the Huang–Rhys factor is 18. That makes the band 0.22 eV wide at half its height in the cold, and 0.34 eV at 300 K. The two states' parabolas cross 0.53 eV up, which is the classical barrier to capture without light. Any error in HSE06's gap passes into these energies. This capture is at the level (0/−1), 0.21 eV above the valence-band top and 1.28 eV below the conduction-band bottom. That isn't among the levels above, since the state at a charge of 0 misses being stable by 0.00 eV where it comes nearest. In that state, with one unpaired electron and 73% of the atoms' spin on four Ti, it has 3 Rh at 2.22 to 2.28 Å and 3 Ti at 2.53 to 2.60 Å, where As had 4 Rh at 2.55 Å and 6 Ti at 2.93 to 2.96 Å (of which 3 Ti are now 3.33 to 3.38 Å away and 1 Rh is now 3.30 Å away), and lies 0.6 Å off the site. Stiff modes rule the phonons' mean energy, so the Huang–Rhys factor is a lower bound. In our tests in GaN, this method's emission peaks were 0.15 to 0.9 eV too low.", "The remaining notes are on the crystal's structure and ground state.", "Without spin–orbit coupling, a narrow gap in r²SCAN of a compound of Sb, Te, Hg or Tl can be too wide as well as too narrow."]}, "run_times": {"this_property": ["Our DFT code, r²SCAN single point (24 atoms, 24 k-points): 48 s on 4 vCPUs (Intel Xeon).", "Our DFT code, HSE06 single point with band energies (24 atoms, 48 k-points, bands at 3 k-points): 10 min on 32 vCPUs (Intel Xeon).", "Our DFT code, r²SCAN single point with band energies (24 atoms, 48 k-points, bands at 4 k-points): 10 s on 16 vCPUs (AMD EPYC).", "Our DFT code, r²SCAN DFPT Γ-point phonons, permittivity and Born charges with their ground state (24 atoms, 60 k-points, further k-points of its own for the field's response): 14 min on 16 vCPUs (Intel Xeon).", "pydefect, finite-size charge corrections, 12 runs: 2 to 3 s each on 4 vCPUs (Intel Xeon), summing to 25 s.", "Its runs, timed or not, include those on the perfect crystal, and any on an element, but not those behind its hull of competing phases."]}}